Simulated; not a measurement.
{"formula": "Pr2Te4O11", "space_group": "C2/c", "property": "relaxed structure and ground state", "method": {"name": "r²SCAN0", "program": "our DFT code", "in_general": "The crystal is relaxed with density functional theory in our DFT code, a plane-wave PAW code, using r²SCAN0, a hybrid of r²SCAN with a quarter of exact exchange, with spin. DFT starts from a learned potential's guess (PET-MAD or PET-OMat) where that lies near the starting structure, and from the starting structure too where the guess goes far. A few collinear magnetic orders are tried wherever a moment survives, and the relaxation keeps the starting symmetry unless such an order lowers it. All this is at 0 K, for perfectly ordered crystals, without zero-point energy, spin–orbit coupling, a Hubbard U or long-range dispersion forces. Here r²SCAN relaxes each crystal first and searches its magnetic orders. r²SCAN0 then relaxes it again on a coarser k-mesh, and its energy is corrected to the usual mesh by the change that r²SCAN shows between the two. In HSE06, where we tested it, that leaves an error of about 2 meV per atom in an insulator, and up to 20 in a metal. Where both functionals give a crystal no moments and a gap of over 0.15 eV, and r²SCAN shows that the coarser mesh displaces its structure, that is corrected in the same way.", "caveats": ["Holding 4f in the core can leave false steps in formation energy against La and Lu, which keep it in the valence. We haven't measured them in r²SCAN0. A frozen 4f shell overstates the lanthanides' contraction. In our r²SCAN tests against measured cells, insulators' volumes were typically 2% too large with Pr or Nd and 1 to 2% too small with Dy to Tm, against 0.5% too large with Y, La or Lu.", "Pr's filled 4f level can really lie above the anions' bands, and narrow the gap greatly. Pr₂O₃'s measured optical gap is 3.9 eV (quoted by Boust et al., arXiv:2110.00400), while in our test HSE06 gave 5.3 with that shell frozen.", "Our PAW files hold the 4f electrons of Pr in the core, as those of a trivalent ion, so its 4f moments and levels are left out unless a method treats that shell by name."]}, "notes": ["Pr is calculated as trivalent, with its 4f electrons held in the core, so their moment and levels are left out. Its PAW file is pslibrary's, regenerated by Quantum ESPRESSO 7.5's atomic code with an added f projector that was set by agreement with VASP."], "structure": {"cell": {"a": 12.681, "b": 5.263, "c": 16.393, "beta": 105.23}, "sites": [["Pr", "8f", 0.1175, 0.2457, 0.0375], ["Te", "8f", 0.1174, 0.224, 0.7005], ["Te", "8f", 0.1333, 0.2203, 0.3732], ["O", "4e", 0, 0.66, 0.25], ["O", "8f", 0.0251, 0.0955, 0.601], ["O", "8f", 0.0744, 0.3763, 0.4525], ["O", "8f", 0.144, 0.4544, 0.1709], ["O", "8f", 0.2071, 0.0381, 0.942], ["O", "8f", 0.2526, 0.4281, 0.3735]], "relaxed_in": "r²SCAN0", "starting_structure": "a measured one from the Crystallography Open Database", "before_relaxation": {"space_group": "C2/c", "cell": {"a": 12.688, "b": 5.236, "c": 16.292, "beta": 106.05}, "sites": [["Pr", "8f", 0.1189, 0.2442, 0.0376], ["Te", "8f", 0.1198, 0.2296, 0.703], ["Te", "8f", 0.1295, 0.2224, 0.3714], ["O", "4e", 0, 0.6458, 0.25], ["O", "8f", 0.0266, 0.0948, 0.6014], ["O", "8f", 0.0724, 0.3795, 0.4528], ["O", "8f", 0.1476, 0.4453, 0.1727], ["O", "8f", 0.2068, 0.0394, 0.9422], ["O", "8f", 0.2495, 0.4336, 0.3703]]}}, "values": {"volume_Å3_per_atom": 15.52, "density_g_per_cm3": 6.09, "formation_energy_eV_per_atom": -1.938, "band_gap_eV": 5.81, "least_direct_gap_eV": 5.97, "magnetic_order_without_4f_moments": "none"}, "measured": ["Measured at an unlisted temperature: a = 12.688 Å, b = 5.236 Å, c = 16.292 Å and β = 106.05° (Ijjaali et al., Journal of Alloys and Compounds 354, 115, 2003; COD 1531569). The relaxed volume is 1.5% larger. In the measured cell, the relaxed fractional coordinates put every atom within 0.08 Å of its measured place."], "notes_on_the_results": {"notes": ["Relaxed Pr₂Te₄O₁₁: space group C2/c, 34 atoms in the primitive cell, 15.52 Å³ per atom, 6.09 g/cm³", "Neighbours: Pr has 8 O at 2.39 to 2.63 Å [1 more O at 3.54 Å]. Te1 has 4 O (3 at 1.82 to 1.97 and 1 at 2.43 Å) [TeO₃ trigonal pyramid]. Te2 has 3 O (1 at 1.85, 1 at 1.86 and 1 at 1.87 Å) [TeO₃ trigonal pyramid]. O1 has 2 Te at 1.97 Å (144° apart). O2, O3 and O5 have 1 Te at 1.85 to 1.87 Å and 2 Pr at 2.41 to 2.63 Å. O4 has 1 Te at 1.82 Å and 1 Pr at 2.39 Å. O6 has 2 Te at 1.87 and 2.43 Å and 1 Pr at 2.52 Å. The shortest Pr–Pr distance is 3.87 Å.", "Formation energy: −1.938 eV per atom, from double hcp Pr (space group P6_3/mmc), trigonal Te (space group P3_121) and O₂ molecules.", "Holding 4f in the core can leave false steps in formation energy against La and Lu, which keep it in the valence. We haven't measured them in r²SCAN0. A frozen 4f shell overstates the lanthanides' contraction. In our r²SCAN tests against measured cells, insulators' volumes were typically 2% too large with Pr or Nd and 1 to 2% too small with Dy to Tm, against 0.5% too large with Y, La or Lu. Pr's filled 4f level can really lie above the anions' bands, and narrow the gap greatly. Pr₂O₃'s measured optical gap is 3.9 eV (quoted by Boust et al., arXiv:2110.00400), while in our test HSE06 gave 5.3 with that shell frozen.", "Magnetism: no moments. Pr's 4f moment is left out, since its 4f electrons are held in the core.", "r²SCAN had relaxed the crystal to 15.74 Å³ per atom.", "Band gap (r²SCAN0): 5.81 eV, indirect, from Γ to a point near k = (1, 0.4, 0). The least direct gap is 5.97 eV, at a point near k = (1, 0.34, 0). On this structure r²SCAN's gap is 3.96 eV, and its least direct gap is 4.15 eV. Here k is in the reciprocal axes of the conventional cell."]}, "run_times": {"this_calculation": ["The learned potential PET-OMat, first guess at the structure, which DFT may not use (34 atoms): 18 s on 4 vCPUs (AMD EPYC).", "Our DFT code, r²SCAN single point, 3 runs (34 atoms): from 15 s (25 k-points, spin-polarised) to 28 s (98 k-points) on 16 vCPUs (AMD EPYC), summing to 58 s.", "Our DFT code, r²SCAN single point (34 atoms, 9 k-points): 14 s on 4 vCPUs (Intel Xeon).", "Our DFT code, r²SCAN relaxation (34 atoms, 25 k-points, 10 steps): 34 s on 16 vCPUs (AMD EPYC).", "Our DFT code, r²SCAN0 relaxation (34 atoms, 9 k-points, 8 steps): 20 min on 16 vCPUs (Intel Xeon).", "Our DFT code, r²SCAN single point with band energies, 3 runs (34 atoms, 25 k-points): from 7 s (bands at 15 k-points) to 25 s (bands at 48 k-points) on 16 vCPUs, summing to 41 s.", "Our DFT code, r²SCAN0 single point with band energies (34 atoms, 15 k-points, bands at 5 k-points): 3.3 min on 16 vCPUs (AMD EPYC).", "Together these used 6.8 vCPU-hours."]}}